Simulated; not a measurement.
{"series": "Wurtzites with 6 Ca on cation sites and 2 anion vacancies, in a cell of 48 formula units, stress-free", "what_changes": "the host", "about": "These values are gathered from the members' own records, and the series may have further members that aren't given here. A pair of members is compared in the methods that have both. The methods disagree on it if two put it in opposite orders, each by more than any stated margin, and it's otherwise too close to tell if one is within that margin. Signs are counted likewise. A percentage is null where the mean size is within the margin. Agreement between methods doesn't show that they're right.", "quantities": [{"quantity": "the rock salt phase's energy over the wurtzite phase's, in meV per formula unit", "methods_and_checks": ["DFT, from structures that the learned potential PET-MAD proposed. Each semilocal functional has its own relaxations, and any other method is a single point on those of r²SCAN+rVV10. Rock salt's cations are always quasi-random. The nearest checks against measurements follow, for r²SCAN+rVV10. The dopant's share past which rock salt is lower than wurtzite, against where it first appears in films: 33% off on 4 values (mark 25%). This missed our marks. It's 49% against 35 to 40% in AlScN, 37% against 58% in ZnMgO, and 19% against 30% in AlCrN."], "members": [{"member": "AlN", "r²SCAN+rVV10": 295.9, "r²SCAN": 332.9, "PBEsol": 208.5, "LDA": 195.1, "HSE06": 296.4}, {"member": "GaN", "note": "Its own record lists a doubt. In r²SCAN, the rock salt phase distorted past our own limit of 0.40 Å rms.", "r²SCAN+rVV10": 541.8, "PBEsol": 511.7, "LDA": 522.1, "HSE06": 585.9}, {"member": "Al0.75Sc0.25N", "note": "The wurtzite phase isn't kept in r²SCAN, PBEsol and LDA.", "r²SCAN+rVV10": 113.3, "HSE06": 127.1}, {"member": "Al0.67Sc0.33N", "note": "The wurtzite phase isn't kept in PBEsol and LDA.", "r²SCAN+rVV10": 82.1, "r²SCAN": 118.6, "HSE06": 98.9}], "agreement": {"margin": 2.0, "all methods": {"on_each_member's_sign": {"agree": 4, "disagree": 0}, "on_each_pair's_order": {"agree": 6, "disagree": 0}}, "HSE06 against r²SCAN+rVV10": {"on_each_member's_sign": {"agree": 4, "disagree": 0}, "on_each_pair's_order": {"agree": 6, "disagree": 0}, "mean_difference": 18.8, "mean_absolute_difference_as_percent_of_the_mean_size": 7.3, "mean_absolute_difference_in_changes_between_members_as_percent_of_their_mean_size": 8.6}, "r²SCAN against r²SCAN+rVV10": {"on_each_member's_sign": {"agree": 2, "disagree": 0}, "on_each_pair's_order": {"agree": 1, "disagree": 0}, "mean_difference": 36.8, "mean_absolute_difference_as_percent_of_the_mean_size": 19.4, "mean_absolute_difference_in_changes_between_members_as_percent_of_their_mean_size": 0.2}, "PBEsol against r²SCAN+rVV10": {"on_each_member's_sign": {"agree": 2, "disagree": 0}, "on_each_pair's_order": {"agree": 1, "disagree": 0}, "mean_difference": -58.7, "mean_absolute_difference_as_percent_of_the_mean_size": 14.0, "mean_absolute_difference_in_changes_between_members_as_percent_of_their_mean_size": 23.3}, "LDA against r²SCAN+rVV10": {"on_each_member's_sign": {"agree": 2, "disagree": 0}, "on_each_pair's_order": {"agree": 1, "disagree": 0}, "mean_difference": -60.2, "mean_absolute_difference_as_percent_of_the_mean_size": 14.4, "mean_absolute_difference_in_changes_between_members_as_percent_of_their_mean_size": 33.0}}}, {"quantity": "the wurtzite phase's gap, in eV", "methods_and_checks": ["DFT, from structures that the learned potential PET-MAD proposed. Each semilocal functional has its own relaxations, and any other method is a single point on those of r²SCAN+rVV10. The gap counts a defect's level. The nearest checks against measurements follow. The HSE06 gap, against AlScN, AlBN, AlYN and ZnMgO films: 12% off on 13 values (mark 10%); the changes are 39% off; 7 of 8 go the right way. This missed our marks."], "members": [{"member": "AlN", "r²SCAN+rVV10": 0.9, "r²SCAN": 0.95, "PBEsol": 0.68, "LDA": 0.65, "HSE06": 1.64}, {"member": "GaN", "r²SCAN+rVV10": 0.58, "r²SCAN": 0.44, "PBEsol": 0.21, "LDA": 0.19, "HSE06": 1.26}, {"member": "Al0.75Sc0.25N", "note": "The wurtzite phase isn't kept in r²SCAN, PBEsol and LDA.", "r²SCAN+rVV10": 1.54, "HSE06": 2.23}, {"member": "Al0.67Sc0.33N", "note": "The wurtzite phase isn't kept in PBEsol and LDA.", "r²SCAN+rVV10": 2.04, "r²SCAN": 2.12, "HSE06": 2.7}], "agreement": {"margin": 0.03, "all methods": {"on_each_member's_sign": {"agree": 4, "disagree": 0}, "on_each_pair's_order": {"agree": 6, "disagree": 0}}, "HSE06 against r²SCAN+rVV10": {"on_each_member's_sign": {"agree": 4, "disagree": 0}, "on_each_pair's_order": {"agree": 6, "disagree": 0}, "mean_difference": 0.693, "mean_absolute_difference_as_percent_of_the_mean_size": 54.7, "mean_absolute_difference_in_changes_between_members_as_percent_of_their_mean_size": 5.0}, "r²SCAN against r²SCAN+rVV10": {"on_each_member's_sign": {"agree": 3, "disagree": 0}, "on_each_pair's_order": {"agree": 3, "disagree": 0}, "mean_difference": -0.00333, "mean_absolute_difference_as_percent_of_the_mean_size": 7.7, "mean_absolute_difference_in_changes_between_members_as_percent_of_their_mean_size": 15.1}, "PBEsol against r²SCAN+rVV10": {"on_each_member's_sign": {"agree": 2, "disagree": 0}, "on_each_pair's_order": {"agree": 1, "disagree": 0}, "mean_difference": -0.295, "mean_absolute_difference_as_percent_of_the_mean_size": 39.9, "mean_absolute_difference_in_changes_between_members_as_percent_of_their_mean_size": 46.9}, "LDA against r²SCAN+rVV10": {"on_each_member's_sign": {"agree": 2, "disagree": 0}, "on_each_pair's_order": {"agree": 1, "disagree": 0}, "mean_difference": -0.32, "mean_absolute_difference_as_percent_of_the_mean_size": 43.2, "mean_absolute_difference_in_changes_between_members_as_percent_of_their_mean_size": 43.7}}}, {"quantity": "the barrier to uniform reversal by the layered hexagonal structure, in meV per formula unit", "methods_and_checks": ["DFT, from structures that the learned potential PET-MAD proposed. Each semilocal functional has its own relaxations, and any other method is a single point on those of r²SCAN+rVV10. A barrier is its top over the starting state, so it leaves out the larger climb from any lower structure on the way. Barriers have no measured values. The nearest checks against measurements follow, for r²SCAN+rVV10. The steepest slope of a uniform reversal's energy against its polarisation, in stress-free cells, against alloy films' coercive fields: 4.0 times as large on 9 values (mark 50%). This missed our marks. In clamped AlScN it's 6 times. Films switch by nuclei and moving walls. That slope's relative changes, against those of coercive fields: the changes are 39% off; 12 of 14 go the right way. This met our marks."], "members": [{"member": "AlN", "note": "No value, as the reversed state had 2 of its 24 columns turn back."}, {"member": "GaN", "r²SCAN+rVV10": 335.2, "r²SCAN": 341.7, "PBEsol": 315.8, "LDA": 325.5, "HSE06": 340.1}, {"member": "Al0.75Sc0.25N", "note": "The wurtzite phase isn't kept in r²SCAN, PBEsol and LDA. Its own record lists a doubt. On the route by the layered hexagonal structure, in r²SCAN+rVV10, an atom ends on another site than its own, as when it fills a vacancy. That hop is part of the route's energies and of the charge that it moves.", "r²SCAN+rVV10": 88.0, "HSE06": 87.8}, {"member": "Al0.67Sc0.33N", "note": "The wurtzite phase isn't kept in PBEsol and LDA.", "r²SCAN+rVV10": 45.3, "r²SCAN": 53.0, "HSE06": 44.8}], "agreement": {"margin": 2.0, "all methods": {"on_each_member's_sign": {"agree": 3, "disagree": 0}, "on_each_pair's_order": {"agree": 3, "disagree": 0}}, "HSE06 against r²SCAN+rVV10": {"on_each_member's_sign": {"agree": 3, "disagree": 0}, "on_each_pair's_order": {"agree": 3, "disagree": 0}, "mean_difference": 1.4, "mean_absolute_difference_as_percent_of_the_mean_size": 1.2, "mean_absolute_difference_in_changes_between_members_as_percent_of_their_mean_size": 1.9}, "r²SCAN against r²SCAN+rVV10": {"on_each_member's_sign": {"agree": 2, "disagree": 0}, "on_each_pair's_order": {"agree": 1, "disagree": 0}, "mean_difference": 7.1, "mean_absolute_difference_as_percent_of_the_mean_size": 3.7, "mean_absolute_difference_in_changes_between_members_as_percent_of_their_mean_size": 0.4}}}, {"quantity": "the barrier on the lowest free path found, in meV per formula unit", "methods_and_checks": ["DFT, from structures that the learned potential PET-MAD proposed. Each semilocal functional has its own relaxations, and any other method is a single point on those of r²SCAN+rVV10. A barrier is its top over the starting state, so it leaves out the larger climb from any lower structure on the way. On a free path the rows of atoms needn't reverse in step, so its barrier depends on the cell's size. The main method is r²SCAN+rVV10. The other methods have only the saddle that is highest in the main one. Barriers have no measured values. The nearest checks against measurements follow, for r²SCAN+rVV10. The steepest slope of a uniform reversal's energy against its polarisation, in stress-free cells, against alloy films' coercive fields: 4.0 times as large on 9 values (mark 50%). This missed our marks. In clamped AlScN it's 6 times. Films switch by nuclei and moving walls. That slope's relative changes, against those of coercive fields: the changes are 39% off; 12 of 14 go the right way. This met our marks."], "members": [{"member": "AlN", "note": "No value, for a reason that its own record gives."}, {"member": "GaN", "r²SCAN+rVV10": 74.7, "r²SCAN": 69.4, "PBEsol": 69.4, "LDA": 74.9, "HSE06": 66.8}, {"member": "Al0.75Sc0.25N", "note": "The wurtzite phase isn't kept in r²SCAN, PBEsol and LDA. The free path began as the route by the layered hexagonal structure. Its own record lists a doubt. On the route by the layered hexagonal structure, in r²SCAN+rVV10, an atom ends on another site than its own, as when it fills a vacancy. That hop is part of the route's energies and of the charge that it moves.", "r²SCAN+rVV10": 59.2, "HSE06": 58.5}, {"member": "Al0.67Sc0.33N", "note": "The wurtzite phase isn't kept in PBEsol and LDA.", "r²SCAN+rVV10": 32.3, "r²SCAN": 38.0, "HSE06": 32.7}], "agreement": {"margin": 2.0, "all methods": {"on_each_member's_sign": {"agree": 3, "disagree": 0}, "on_each_pair's_order": {"agree": 3, "disagree": 0}}, "HSE06 against r²SCAN+rVV10": {"on_each_member's_sign": {"agree": 3, "disagree": 0}, "on_each_pair's_order": {"agree": 3, "disagree": 0}, "mean_difference": -2.73, "mean_absolute_difference_as_percent_of_the_mean_size": 5.4, "mean_absolute_difference_in_changes_between_members_as_percent_of_their_mean_size": 19.6}, "r²SCAN against r²SCAN+rVV10": {"on_each_member's_sign": {"agree": 2, "disagree": 0}, "on_each_pair's_order": {"agree": 1, "disagree": 0}, "mean_difference": 0.2, "mean_absolute_difference_as_percent_of_the_mean_size": 10.3, "mean_absolute_difference_in_changes_between_members_as_percent_of_their_mean_size": 25.9}}}, {"quantity": "the polarisation that reverses by the layered hexagonal structure, in μC/cm²", "methods_and_checks": ["DFT, from structures that the learned potential PET-MAD proposed. Each semilocal functional has its own relaxations, and any other method is a single point on those of r²SCAN+rVV10. The nearest checks against measurements follow, for r²SCAN+rVV10. The polarisation, against the remanent one of AlScN, AlBN, AlYN, AlGdN, GaScN and ZnMgO films: 7% off on 15 values (mark 10%); the changes are 37% off; 6 of 6 go the right way. This met our marks."], "members": [{"member": "AlN", "note": "No value, as the reversed state had 2 of its 24 columns turn back."}, {"member": "GaN", "r²SCAN+rVV10": 112.8, "r²SCAN": 113.0, "PBEsol": 113.3, "LDA": 115.6}, {"member": "Al0.75Sc0.25N", "note": "The wurtzite phase isn't kept in r²SCAN, PBEsol and LDA. Its own record lists a doubt. On the route by the layered hexagonal structure, in r²SCAN+rVV10, an atom ends on another site than its own, as when it fills a vacancy. That hop is part of the route's energies and of the charge that it moves.", "r²SCAN+rVV10": 86.3}, {"member": "Al0.67Sc0.33N", "note": "The wurtzite phase isn't kept in PBEsol and LDA.", "r²SCAN+rVV10": 75.2, "r²SCAN": 77.3}], "agreement": {"margin": 0.3, "all methods": {"on_each_member's_sign": {"agree": 2, "disagree": 0}, "on_each_pair's_order": {"agree": 1, "disagree": 0}}, "r²SCAN against r²SCAN+rVV10": {"on_each_member's_sign": {"agree": 2, "disagree": 0}, "on_each_pair's_order": {"agree": 1, "disagree": 0}, "mean_difference": 1.15, "mean_absolute_difference_as_percent_of_the_mean_size": 1.2, "mean_absolute_difference_in_changes_between_members_as_percent_of_their_mean_size": 5.1}}}]}